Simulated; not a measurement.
{"formula": "ZnGeN2", "space_group": "Pna2_1", "property": "relaxed structure and ground state", "method": {"name": "PBE+D3", "program": "dft", "in_general": "The crystal is relaxed with density functional theory in a plane-wave PAW code, using PBE+D3, with spin. That is PBE, a GGA functional, with the D3(BJ) correction for dispersion forces. DFT starts from a learned potential's guess (PET-MAD or PET-OMat) where that lies near the starting structure, and from the starting structure too where the guess goes far. A few collinear magnetic orders are tried wherever a moment survives, and the relaxation keeps the starting symmetry unless such an order lowers it. All this is at 0 K, for perfectly ordered crystals, without zero-point energy, spin–orbit coupling or a Hubbard U."}, "values": {"volume_Å3_per_atom": 11.47, "density_g_per_cm3": 6.01, "formation_energy_eV_per_atom": -0.253, "band_gap_eV": 1.79, "least_direct_gap_eV": 1.79, "magnetic_order": "none"}, "structure": {"cell": {"a": 5.467, "b": 6.441, "c": 5.21}, "sites": [["Zn", "4a", 0.0839, 0.1246, 0], ["Ge", "4a", 0.0769, 0.6254, 0.0004], ["N", "4a", 0.0669, 0.611, 0.3598], ["N", "4a", 0.0971, 0.1393, 0.3914]], "relaxed_in": "PBE+D3", "starting_structure": "a measured one from the Crystallography Open Database", "before_relaxation": {"space_group": "Pna2_1", "cell": {"a": 5.454, "b": 6.441, "c": 5.194}, "sites": [["Zn", "4a", 0.083, 0.12, 0], ["Ge", "4a", 0.083, 0.625, 0], ["N", "4a", 0.07, 0.615, 0.365], ["N", "4a", 0.095, 0.14, 0.385]]}}, "measured": ["Measured at an unlisted temperature: a = 5.454 Å, b = 6.441 Å and c = 5.194 Å (Wintenberger et al., Materials Research Bulletin 8, 1049, 1973; COD 1528213). The relaxed volume is 0.6% larger. In the measured cell, the relaxed fractional coordinates put every atom within 0.05 Å of its measured place."], "notes_on_the_results": {"notes": ["Relaxed ZnGeN₂: space group Pna2_1, 16 atoms in the primitive cell, 11.47 Å³ per atom, 6.01 g/cm³", "Neighbours: Zn has 4 N (1 at 2.03, 1 at 2.04 and 2 at 2.05 Å) [ZnN₄ tetrahedron, angles 107 to 114°]. Ge has 4 N (1 at 1.86, 1 at 1.87 and 2 at 1.88 Å) [GeN₄ tetrahedron]. N1 has 2 Ge at 1.86 and 1.88 Å and 2 Zn at 2.03 and 2.05 Å. N2 has 2 Ge at 1.87 and 1.88 Å and 2 Zn at 2.04 and 2.05 Å. The shortest Zn–Ge distance is 3.14 Å, Ge–Ge 3.17 Å and Zn–Zn 3.17 Å.", "Formation energy: −0.253 eV per atom, from hcp Zn (space group P6_3/mmc), Ge (space group Fd-3m) and N₂ molecules.", "Magnetism: no moments survive from a start with parallel spins.", "Band gap (PBE+D3): 1.79 eV, direct, at Γ."]}, "run_times": {"this_calculation": ["PBE+D3 single point, 2 runs (16 atoms): 10 s (54 k-points, spin-polarised) and 16 s (200 k-points) on 4 vCPUs (AMD EPYC).", "PBE+D3 relaxation (16 atoms, 54 k-points, 5 steps): 9 s on 4 vCPUs (AMD EPYC).", "PBE+D3 single point with band energies, 2 runs (16 atoms, 54 k-points): 7 s (bands at 4 k-points) and 16 s (bands at 93 k-points) on 4 vCPUs (AMD EPYC).", "s-dftd3, D3 dispersion energies at several volumes (16 atoms): 1 s on 4 vCPUs (AMD EPYC).", "Together these used 3.9 vCPU-minutes."]}}